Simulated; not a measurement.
{"material": "amorphous C₄₄B₃₅Si₂₁ at 2.629 g/cm³", "nominal_atomic_percent": {"B": 35.0, "C": 44.0, "Si": 21.0}, "how_its_cells_were_made": "Learned potentials (NEPs) cooled 6 melts of about 100 atoms (starting temperature 3500 to 4000 K) at 8.4 to 130 K/ps, at the stated density. Of several coolings of each, the amorphous one of lowest energy was annealed by the learned potential PET-MAD. The amorphous ones were 5 from the NEP fitted to PBEsol. VASP, in r²SCAN+rVV10 without spin, then relaxed each glass's atoms at 0 K. Springs hindered gas molecules from forming while it was hot. The density is an input. So fast a quench leaves far more dangling bonds than a real film has, and the composition may really crystallise or unmix.", "remarks": ["Some of these results are doubtful; see the notes after them."], "cell": "Number 2 of 5. One cell's values scatter about the glass's.", "atoms_in_the_cell": {"B": 34, "C": 43, "Si": 21}, "structure": {"method": "A learned potential's quench, last relaxed in r²SCAN+rVV10 by our DFT code.", "cubic_cell_side_angstrom": 9.764, "positions_angstrom": {"B": [[0.65, 9.43, 2.44], [4.17, 5.54, 8.07], [5.61, 5.11, 1.61], [5.93, 6.33, 9.51], [6.18, 2.61, 3.79], [7.11, 3.89, 3.19], [0.33, 2.51, 2.23], [8.86, 7.96, 3.64], [4.0, 3.96, 3.11], [0.46, 5.7, 4.0], [2.6, 4.11, 2.14], [0.89, 5.62, 8.44], [6.37, 9.61, 4.57], [1.84, 7.13, 8.28], [5.14, 9.45, 6.28], [7.44, 3.02, 0.95], [2.72, 8.41, 6.76], [2.89, 1.45, 2.17], [7.28, 5.94, 4.31], [1.21, 3.18, 4.9], [2.69, 3.6, 7.39], [0.35, 7.29, 5.99], [2.59, 5.0, 3.64], [4.21, 0.01, 3.15], [9.05, 5.67, 7.5], [9.55, 6.87, 8.61], [1.44, 5.5, 2.13], [6.01, 1.87, 6.69], [5.21, 0.12, 0.79], [6.44, 1.05, 8.99], [9.29, 4.08, 3.64], [7.64, 3.97, 5.94], [8.98, 1.34, 9.58], [2.02, 9.71, 3.31]], "C": [[1.43, 4.72, 4.78], [3.0, 0.9, 3.8], [1.85, 2.72, 1.67], [4.22, 8.23, 6.48], [8.91, 7.09, 7.0], [3.41, 6.73, 8.84], [0.46, 1.8, 8.82], [3.68, 4.81, 6.8], [5.23, 8.75, 3.81], [6.94, 1.23, 3.96], [4.65, 1.15, 6.44], [9.09, 9.49, 3.26], [0.17, 2.62, 3.81], [7.9, 0.42, 8.86], [5.41, 6.62, 1.29], [1.74, 7.23, 6.62], [6.63, 9.27, 1.31], [2.21, 9.51, 7.83], [1.96, 6.92, 1.64], [6.49, 7.41, 8.54], [0.02, 5.14, 2.53], [9.17, 1.29, 6.3], [6.34, 3.3, 6.43], [7.96, 4.49, 4.45], [7.66, 7.03, 3.19], [2.03, 2.54, 6.17], [6.41, 2.56, 9.57], [4.13, 0.61, 1.75], [3.39, 2.71, 8.69], [0.29, 7.21, 4.38], [8.35, 4.35, 7.31], [6.13, 6.15, 5.37], [4.2, 4.32, 1.56], [5.04, 0.1, 9.0], [6.72, 9.08, 6.04], [3.29, 6.4, 4.2], [8.99, 7.32, 0.28], [1.33, 4.25, 8.16], [1.67, 8.61, 8.83], [8.71, 2.05, 1.29], [4.74, 3.24, 4.23], [7.09, 4.48, 1.71], [5.45, 5.02, 8.81]], "Si": [[0.85, 8.24, 0.8], [4.74, 3.46, 9.71], [1.78, 2.83, 9.56], [6.19, 7.9, 2.44], [7.64, 0.61, 7.04], [1.05, 1.12, 7.11], [2.5, 5.79, 5.81], [5.14, 4.47, 5.7], [8.39, 6.02, 1.74], [3.56, 1.96, 5.16], [4.73, 7.32, 4.91], [4.77, 8.1, 8.31], [8.88, 1.24, 4.47], [6.72, 3.86, 8.16], [2.0, 7.56, 3.47], [7.73, 0.64, 2.29], [3.59, 6.42, 0.9], [3.76, 1.03, 8.1], [7.05, 7.34, 6.7], [7.57, 8.53, 9.62], [9.67, 3.13, 7.62]]}}, "density": {"method": "It's an input.", "g_per_cm3": 2.63}, "pressure": {"method": "The static pressure at that density, in r²SCAN+rVV10 by our DFT code.", "known_error": "It was within 1.5 GPa of VASP's in 19 films. It depends on the quench, and isn't a prediction of a deposited film's stress.", "gpa": -2.2}, "thermal_conductivity": {"method": "Calculated by the harmonic theory of Allen and Feldman, in r²SCAN+rVV10 without spin, by our plane-wave PAW DFT code. That relaxed the cell's atoms again at its volume, to 0.003 eV/Å, and found its force constants by perturbation theory, at 500 eV and the k-point (¼, ¼, ¼). They were interpolated to 4×4×4 wavevectors, with the long-ranged forces of the Born charges. A mode's diffusivity sums its couplings to the others by the heat flux, and we gave that sum's delta function a Gaussian's standard deviation of 2.1 meV, which is four spacings of the lower half of the modes. The modes have Bose–Einstein statistics, and the structure is frozen at every temperature. Anharmonicity, the long free paths of sound waves, any electrons' heat and a film's interfaces are left out.", "known_error": "It failed its check, and can read far too low. For 17 films of silicon nitride, silicon and carbon at room temperature, it gave a median 0.7 of the measured value, and 0.4 to 1.0 for eight in ten. It told them apart no better than one constant does. Hydrogenated silicon came out at a third of the measured value, and a bulk diamond-like carbon at under a tenth. Three carbon films read 0.8 to 1.5 at room temperature, and 0.4 to 0.9 at 100 K.", "cautions": ["Some of these results are doubtful; see the notes after them."], "at_300_k_w_per_m_k": 1.47, "along_x_y_and_z_at_300_k_w_per_m_k": [1.64, 1.33, 1.45], "by_temperature_w_per_m_k": {"100 K": 0.486, "150 K": 0.832, "200 K": 1.11, "250 K": 1.32, "300 K": 1.47, "400 K": 1.68, "500 K": 1.8, "600 K": 1.87}, "notes_on_the_results": {"cautions": ["In this cell, halving or doubling the Gaussian changes the value at 100 K by 24%."]}}, "dielectric_response": {"method": "Perturbation theory in r²SCAN+rVV10 by our DFT code, on a shifted 2×2×2 mesh, with the ions' part from the harmonic modes at Γ. One soft mode can dominate that part in a cell.", "known_error": "These weren't checked against measurements, and defect levels in a quenched cell's gap can inflate them. In 16 cells the electronic constant was a median 7% above that of a method in VASP, and the static one 11%.", "electronic_dielectric_constant": 9.91, "static_dielectric_constant": 15.2, "mean_born_charges_e": {"B": 1.37, "C": -2.41, "Si": 2.71}}, "notes_on_the_results": {"remarks": ["1 of the 6 melts ended with crystallites or stacked layers, and is left out."]}, "run_times": ["r²SCAN+rVV10 relaxation, perturbation theory with a field and Allen–Feldman sums in our DFT code (98 atoms): 443 s on 16 vCPUs (AMD EPYC)."]}